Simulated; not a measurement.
{"formula": "CuPuH2Cl8", "space_group": "P-1", "property": "band gap", "method": {"name": "HSE06, without phonons or spin–orbit coupling", "program": "dft", "known_error": "We have no test on such magnets, and in our tests on four magnetic dioxides of actinides HSE06 missed the measured gap by 0.3 eV on average."}, "notes": ["The least direct gap is taken within one spin.", "Excitations within a partly filled d shell can absorb light far below this gap.", "Spin–orbit coupling, which is left out, splits a partly filled f shell, and may change this gap markedly.", "Coordinates of k are in the reciprocal axes of the conventional cell.", "The remaining notes are on the crystal's structure and ground state.", "r²SCAN binds monovalent Cu in halides too weakly against divalent Cu and the metal, by 0.3 to 0.5 eV for each Cu atom in our tests against measurement. So it makes the real CuCl, CuBr and CuI unstable, and halides with less Cu too stable.", "A partly filled 5f shell has several states in r²SCAN, and a calculation can end in one that is up to 0.1 eV per atom above the lowest, with another gap and another ranking of the magnetic orders.", "r²SCAN puts the filled 5f levels of plutonium too high and the empty ones too low, so the real gap may be much wider than r²SCAN's, as it was by 1.5 to 2 eV in our tests of three dioxides.", "r²SCAN+rVV10 can choose the wrong magnetic order, or give one to a crystal that really has none."], "caution": "The crystal's structure or ground state is in some doubt; see the notes after the results.", "values": {"band_gap_eV": 2.73, "gap_type": "between opposite spins", "valence_top_at": "zone-boundary point k = (0, 0.5, −0.5)", "conduction_bottom_at": "zone-boundary point k = (0, 0.5, 0)", "least_direct_gap_eV": 2.78, "least_direct_gap_at": "zone-boundary point k = (0, 0.5, 0)", "band_gap_with_spin_orbit_eV": null}, "structure": {"cell": {"a": 6.005, "b": 7.333, "c": 7.308, "alpha": 119.93, "beta": 87.53, "gamma": 89.57}, "sites": [["Cu", "1a", 0, 0, 0], ["Pu", "1c", 0, 0.5, 0], ["H", "2i", 0.2765, 0.9924, 0.3504], ["Cl", "2i", 0.2212, 0.697, 0.8334], ["Cl", "2i", 0.2236, 0.1361, 0.836], ["Cl", "2i", 0.2675, 0.6635, 0.2979], ["Cl", "2i", 0.2655, 0.1732, 0.3568]], "relaxed_in": "r²SCAN+rVV10", "starting_structure": "a calculated one from the Alexandria database"}, "ground_state": {"method": "r²SCAN+rVV10", "program": "dft", "energy_above_hull_meV_per_atom": 35, "band_gap_eV": 1.0, "band_gap_with_spin_orbit_eV": 0.88, "magnetic_order": "ferrimagnetic"}, "notes_on_the_results": {"notes": ["The valence top is in the minority spin, and the conduction bottom in the other.", "HSE06 with spin–orbit coupling isn't set up here for magnets. The change that the coupling makes in r²SCAN+rVV10 would leave a gap of 2.61 eV, but what it does to this partly filled shell there needn't hold in HSE06.", "The remaining notes are on the crystal's structure and ground state.", "The crystal's relaxation moved far from the starting structure.", "The ground state's moments on plutonium are the spins alone, without the orbital moments that spin–orbit coupling brings. The real moments on plutonium, and their order, may be quite different, or they may vanish."]}, "run_times": {"this_property": ["HSE06 single point with band energies, 2 runs (12 atoms, 36 k-points, bands at 8 k-points, spin-polarised): 5.2 to 11 min each on 16 vCPUs (Intel Xeon).", "PBEsol+U single point, 2 runs (12 atoms, 8 k-points, spin-polarised): 12 to 18 s each on 4 vCPUs (Intel Xeon).", "PBEsol+U search for the lowest filling of the orbitals (12 atoms, 8 k-points, spin-polarised, light settings): 32 s on 4 vCPUs (Intel Xeon).", "Together these used 4.4 vCPU-hours."]}}